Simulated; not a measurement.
{"formula": "La2Zr2O5S2", "space_group": "I4/mmm", "property": "spin–orbit splittings at the band edges", "method": {"name": "r²SCAN with spin–orbit coupling", "program": "dft", "known_error": "In our tests on 11 semiconductors with no atom heavier than tellurium, r²SCAN's split-off energies were typically 5% under the measured ones (in Carrier and Wei, arXiv:cond-mat/0403409), while its gaps are usually too narrow, and its spin splittings have had only one test against measurement (Sakano et al., arXiv:1205.3005)."}, "notes": ["The bands, and so the gap, were made self-consistent with spin–orbit coupling, with no atom moved.", "The crystal has an inversion, which with time reversal keeps every level twofold, so no band's spins are split.", "Coordinates of k are in the reciprocal axes of the conventional cell.", "The remaining notes are on the crystal's structure and ground state.", "The gap in r²SCAN is typically 20 to 30% too narrow, by our tests."], "values": {"r²SCAN_gap_without_the_coupling_eV": 2.65, "r²SCAN_gap_with_the_coupling_eV": 2.6, "valence_top_at": "Γ", "conduction_bottom_at": "zone-boundary point k = (0, 0, 1)", "valence_split_off_energy_eV": 0.16, "valence_spin_splitting_meV": 0, "valence_spin_splitting_coefficient_α_eV_Å": 0, "conduction_spin_splitting_meV": 0, "conduction_spin_splitting_coefficient_α_eV_Å": 0}, "structure": {"cell": {"a": 4.043, "c": 24.228}, "sites": [["La", "4e", 0, 0, 0.3293], ["Zr", "4e", 0, 0, 0.0806], ["O", "2a", 0, 0, 0], ["O", "8g", 0, 0.5, 0.1031], ["S", "4e", 0, 0, 0.2044]], "relaxed_in": "r²SCAN", "starting_structure": "a calculated one from the Alexandria database"}, "ground_state": {"method": "r²SCAN", "program": "dft", "energy_above_hull_meV_per_atom": 0, "magnetic_order": "none"}, "notes_on_the_results": {"notes": ["Without the coupling, the valence edge at Γ has three levels within 179 meV. With it, the second pair of levels there lies 92 meV lower than the first, and the third 268 meV lower. That fits one threefold level which the crystal field has split, with a split-off energy of 155 meV, though the levels' orbitals weren't examined.", "Without the coupling, the conduction edge isn't a threefold level that lies clear of the other bands, so it gets no split-off energy."]}, "run_times": {"this_property": ["r²SCAN+SOC single point with band energies (11 atoms, 49 k-points, with a search for the band edges over many further k-points): 15 s on 16 vCPUs (AMD EPYC)."]}}